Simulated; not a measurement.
{"formula": "RbCrSnO4", "space_group": "Pm", "property": "effective masses", "method": {"name": "r²SCAN+U without spin–orbit coupling or phonons, as the bare bands' conductivity masses, averaged over each edge's carriers at 300 K", "program": "The DFT code and BoltzTraP2 26.3.1"}, "notes": ["A carrier's mass is the harmonic mean over directions.", "The distance to the next band is the least at one k-point, among the states within 0.1 eV of the edge.", "The moments are held in their order, which a real crystal may have lost at 300 K. Another order, even of nearly the same energy, can halve or double a heavy mass.", "Values are capped at 50 mₑ. A heavier mass is only rough, and the interpolation's noise can make it far too light.", "These masses can depend strongly on the U, and with the same U two codes differed by a quarter in one of our tests. Real carriers in such a crystal may hop as small polarons, which are left out.", "The remaining notes are on the crystal's structure and ground state.", "In our tests on oxides, the gap in r²SCAN with a U missed measured ones by 0.5 eV on average, and was about as often too wide as too narrow.", "r²SCAN+U can choose the wrong magnetic order, or give one to a crystal that really has none."], "caution": "Some of these results are doubtful; see the notes after them.", "structure": {"cell": {"a": 5.263, "b": 3.136, "c": 6.828, "beta": 104.09}, "sites": [["Rb", "1a", 0, 0, 0], ["Cr", "1a", 0.1417, 0, 0.507], ["Sn", "1b", 0.6367, 0.5, 0.4932], ["O", "1a", 0.5216, 0, 0.6562], ["O", "1a", 0.7659, 0, 0.3404], ["O", "1b", 0.0254, 0.5, 0.6542], ["O", "1b", 0.2458, 0.5, 0.3501]], "relaxed_in": "r²SCAN+U (U = 1 eV on Cr)", "starting_structure": "a calculated one, made by putting other elements into a structure from the Materials Project or the Crystallography Open Database and relaxing it with the learned potential PET-OMat"}, "values": {"electron_mass_mₑ": 0.49, "electron_masses_by_direction_mₑ": {"at 2° from a": 0.42, "along b": 0.43, "at 2° from the normal to the ab plane": 0.71}, "electron_density_of_states_mass_mₑ": 0.49, "effective_density_of_conduction_states_at_300_K_per_cm3": 8.7e+18, "distance_to_the_next_conduction_band_of_its_spin_eV": 0.63, "hole_mass_mₑ": 7.1, "hole_masses_by_direction_mₑ": {"along b": 2.4, "at 16° from [10−1]": "over 50", "along [101]": "over 50"}, "hole_density_of_states_mass_mₑ": 15, "effective_density_of_valence_states_at_300_K_per_cm3": 1.5e+21, "distance_to_the_next_valence_band_of_its_spin_eV": 0.17}, "ground_state": {"method": "r²SCAN+U", "program": "dft", "energy_above_hull_meV_per_atom": 4, "magnetic_order": "antiferromagnetic"}, "notes_on_the_results": {"notes": ["Holes: 2.42 mₑ along b, 170 at 16° from [10−1] and 220 along [101], with a harmonic mean of 7.08. Their density-of-states mass, with all bands and valleys, is 15.5 mₑ. At the edge's own wavevector, the next band of its spin lies 0.28 eV lower. Among the states within 0.1 eV of the edge, that vertical distance falls to about 0.17 eV.", "The magnetic cell is twice as large as the crystal's primitive cell. That folds the bands, so the next band can be the same one, brought from another wavevector."], "on_the_method": {"known_error": "We have no test on magnets or on bands as narrow as its holes', whose masses depend strongly on the functional and the U, and whose real carriers often hop as small polarons."}}, "run_times": {"this_property": ["r²SCAN+U single point with band energies, 7 runs (14 atoms, 168 k-points, spin-polarised): from 14 s (bands at 1 k-point) to 83 s (bands at 320 k-points) on 16 vCPUs (AMD EPYC), summing to 4.1 min.", "BoltzTraP2, band interpolation and Boltzmann transport (14 atoms, 8 bands, 632 irreducible k-points): 43 s on 4 vCPUs (AMD EPYC).", "Together these used 68 vCPU-minutes."]}}